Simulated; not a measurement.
{"formula": "Mn5Si3", "space_group": "P6_3/mcm", "property": "relaxed structure and ground state", "method": {"name": "vdW-DF3-opt2", "program": "VASP 6.6.1", "in_general": "The crystal is relaxed with density functional theory in VASP, a plane-wave PAW code, using vdW-DF3-opt2, a nonlocal van der Waals functional, with spin. DFT starts from a learned potential's guess (PET-MAD or PET-OMat) where that lies near the starting structure, and from the starting structure too where the guess goes far. A few collinear magnetic orders are tried wherever a moment survives, and the relaxation keeps the starting symmetry unless such an order lowers it. All this is at 0 K, for perfectly ordered crystals, without zero-point energy, spin–orbit coupling or a Hubbard U. VASP gives the energies, forces and stresses, and our own optimiser moves the atoms and the cell, with the stress corrected for the finite cutoff.", "caveats": ["This functional's exchange is a GGA's, which makes a magnetic insulator's gap far too narrow, or closes it. In our test rev-vdW-DF2 gave NiCl₂ 1.0 eV, where HSE06 gave 4.2."]}, "notes": ["This functional's exchange is a GGA's, which makes a magnetic insulator's gap far too narrow, or closes it. In our test rev-vdW-DF2 gave NiCl₂ 1.0 eV, where HSE06 gave 4.2."], "values": {"volume_Å3_per_atom": 11.28, "density_g_per_cm3": 6.6, "formation_energy_eV_per_atom": -0.346, "band_gap_eV": 0.0, "magnetic_order": "ferrimagnetic", "net_spin_moment_μB_per_formula_unit": 1.26, "largest_atomic_spin_moment_μB": 2.29}, "structure": {"cell": {"a": 6.732, "c": 4.601}, "sites": [["Mn", "4d", "1/3", "2/3", 0], ["Mn", "6g", 0.2339, 0, 0.25], ["Si", "6g", 0.6039, 0, 0.25]], "relaxed_in": "vdW-DF3-opt2", "starting_structure": "a measured one from the Crystallography Open Database", "before_relaxation": {"space_group": "P6_3/mcm", "cell": {"a": 6.91, "c": 4.814}, "sites": [["Mn", "4d", "1/3", "2/3", 0], ["Mn", "6g", 0.2358, 0, 0.25], ["Si", "6g", 0.5992, 0, 0.25]]}}, "measured": ["Measured at an unlisted temperature: a = 6.910 Å and c = 4.814 Å (Acta Chemica Scandinavica, 1960; COD 9016260). The relaxed volume is 9.3% smaller. In the measured cell, the relaxed fractional coordinates put every atom within 0.04 Å of its measured place."], "notes_on_the_results": {"notes": ["Relaxed Mn₅Si₃: space group P6_3/mcm, 16 atoms in the primitive cell, 11.28 Å³ per atom, 6.60 g/cm³", "Neighbours: Mn1 has 8 Mn (2 at 2.30 and 6 at 2.88 Å) and 6 Si at 2.36 Å. Mn2 has 5 Si (2 at 2.32, 1 at 2.49 and 2 at 2.55 Å) and 10 Mn (2 at 2.73, 4 at 2.79 and 4 at 2.88 Å). Si has 9 Mn at 2.32 to 2.55 Å and 2 Si at 2.69 Å.", "Formation energy: −0.346 eV per atom, from antiferromagnetic fcc Mn (space group Fm-3m, not its usual form) and Si (space group Fd-3m).", "Magnetism: ferrimagnetic, with a net moment of 1.26 μB per formula unit (μ₀M = 0.163 T). Spins are opposed in 2/3 of the Mn2–Mn2 pairs at 2.73 Å and in 2/3 at 2.79 Å. The moments within atomic spheres, whose radii are about 0.4 of each atom's shortest bond and so grow with it, are Mn1 0.21; Mn2 2.29 and −0.73 μB.", "This is the lowest state found from 19 collinear starts. On the structure relaxed from parallel spins, rougher runs with fewer k-points give the states these energies in meV per magnetic atom, by the share of Mn2–Mn2 pairs that are opposed: this order (2/3 at 2.74 Å, 2/3 at 2.77 Å and none at 3.90 Å), −13.6; 2/3 at 2.74 Å, half at 2.77 Å and half at 3.90 Å (0.7 to 1.0 μB on Mn), −3.6; none at 2.74 Å, all at 2.77 Å and all at 3.90 Å (0.5 μB on Mn), −1.2; none at 2.74 Å, all at 2.77 Å and all at 3.90 Å (0.6 μB on Mn), −1.2; no moments, 0. With each relaxed and with the full k-points, the best other state whose large spins aren't parallel lies 20 meV per magnetic atom higher. The list leaves out further states, from −0.1 up. The atoms that count as magnetic here are 3/5 of the Mn.", "This order strains the crystal by up to 0.6% and shifts atoms by up to 0.07 Å, which is averaged out in the structure above.", "Band gap (vdW-DF3-opt2): none, so it is a metal. The density of states at the Fermi level, averaged over about 0.1 eV, is 1.04 per eV per atom. Its spin polarisation is 4%, in favour of the minority spin."]}, "run_times": {"this_calculation": ["VASP, vdW-DF3-opt2 single point, 25 runs: from 49 s (16 atoms, 175 k-points, light settings) to 44 min (32 atoms, 144 k-points, spin-polarised, light settings) on 32 vCPUs, summing to 4.0 h.", "The learned potential PET-OMat, finite-difference Hessian to precondition DFT's relaxation, 6 runs (16 atoms): 7 to 19 s each on 4 vCPUs, summing to 83 s.", "VASP, vdW-DF3-opt2 relaxation, 6 runs (16 atoms): from 6.2 min (324 k-points, 3 steps) to 40 min (175 k-points, spin-polarised, 11 steps) on 32 vCPUs, summing to 2.5 h.", "VASP, vdW-DF3-opt2 single point with band energies (16 atoms, 240 k-points, bands at 137 k-points, spin-polarised): 17 min on 32 vCPUs (AMD EPYC).", "Together these used 217 vCPU-hours."]}}